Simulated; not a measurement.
{"formula": "ZrMnAu6", "space_group": "C2/m", "property": "magnetic ground state among collinear orders", "method": {"name": "r²SCAN", "program": "dft", "known_error": "On metals of V to Ni other than oxides and halides in our tests, it told rightly whether a magnet has a net moment or is an antiferromagnet in 82 of 96, made strong magnets' net moments 14% too large on average, and gave moments to 13 of 22 that have no magnetic order. Its competing phases and elements may have used any of our builds. Put on one zero, their energies agreed within 0.13 meV per atom in nine of ten, but about one magnetic run in fifty ended in another state."}, "notes": ["The moments are spins alone, and a site's is that within a sphere whose radius is about 0.4 of its atom's shortest bond.", "The values with spin–orbit coupling rest on a further run, with no atom moved and the spins started along c. All the others leave it out.", "Moments that are too large can reverse the polarisation's sign, as they do in iron.", "In our tests r²SCAN made most magnetic metals' net moments too large, a few by over half. A weak moment can be several times too large, and even a large one may not be real."], "caution": "Some of these results are doubtful; see the notes after them.", "structure": {"cell": {"a": 9.07, "b": 4.198, "c": 8.406, "beta": 117.9}, "sites": [["Zr", "2a", 0, 0, 0], ["Mn", "2c", 0, 0, 0.5], ["Au", "4i", 0.2478, 0, 0.8708], ["Au", "4i", 0.252, 0, 0.3789], ["Au", "4i", 0.5, 0, 0.2502]], "relaxed_in": "r²SCAN", "starting_structure": "a calculated one from the Alexandria database"}, "values": {"magnetic_order": "ferromagnetic", "kind_of_order_is_decided_in_this_method": true, "net_moment_μB_per_formula_unit": 4.51, "magnetisation_T": 0.37, "site_moments_μB": {"Mn": 4.36}, "spin_polarisation_at_fermi_level_percent": -7, "with_spin_orbit": {"sizes_of_spin_moments_μB": {"Mn": 4.35}, "net_spin_moment_μB_per_formula_unit": 4.36}, "without_it_on_the_same_k_points": {"sizes_of_spin_moments_μB": {"Mn": 4.35}, "net_spin_moment_μB_per_formula_unit": 4.34}, "list_of_orders": [{"order": "parallel spins", "energy_meV_per_magnetic_atom": 0}, {"order": "spins opposed in none of the Mn–Mn pairs at 4.22 Å, none at 4.98 Å and all at 7.74 Å", "energy_meV_per_magnetic_atom": 4.6}, {"order": "spins opposed in half of the Mn–Mn pairs at 4.22 Å, 1/4 at 4.98 Å and 1/4 at 7.74 Å", "energy_meV_per_magnetic_atom": 23}, {"order": "spins opposed in all of the Mn–Mn pairs at 4.22 Å, half at 4.98 Å and half at 7.74 Å", "energy_meV_per_magnetic_atom": 25}]}, "ground_state": {"method": "r²SCAN", "program": "dft", "energy_above_hull_meV_per_atom": 47}, "notes_on_the_results": {"notes": ["By their coarse meshes of k-points, the list's energies can be several meV off.", "The polarisation is averaged over about 0.1 eV, and is negative since it favours the minority spin.", "This is the lowest state found from six collinear starts. The list's distances and energies, per Mn, are from rougher runs with fewer k-points, on the structure relaxed from parallel spins. With the two compared states relaxed and with the full k-points, the best other state lies 5.9 meV per Mn higher. The list leaves out further states, from +29 up."]}}